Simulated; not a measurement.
{"material": "amorphous SiO₂/largely crystalline HfO₂ with an oxide layer of 50% Mo and 50% Zr", "family": "dipole layers between amorphous silica and largely crystalline hafnia", "design": {"dopant": "Zr", "codopant": "Mo", "share": 50}, "added_cations_1e14_per_cm2": {"Mo": 3.63, "Zr": 3.63}, "method": "Learned potentials made this structure. NEP89 quenched the two films, and PET-MAD relaxed them, and then, with every mass set to 25 u, melted the middle of the stack at 5000 K, held it at 3200 K for 4.5 ps, cooled it to 1400 K in 9 ps and then to 100 K, and relaxed it. r²SCAN at 500 eV (PAW, Γ point, dipole correction) then relaxed it for up to 12 steps, towards 0.12 eV/Å. Atoms tagged 0 stayed where the potentials put them, and those tagged 2 moved as one body. The undoped stacks' and crystalline oxides' values were calculated beforehand in the DFT code, with the same PAW files. A threshold shift is the vacuum step of a blank, which is the same stack with a layer of HfO₂, less this stack's.", "check_against_measurements": "This method missed its check: for six elements, differences between mean shifts were 0.32 V off, where 0.25 was allowed and predicting no change gives 0.44. That supports a large change's direction, and not its size. The other quantities are unchecked. No measured shift was compared for Mo. No measured shift was compared for Zr.", "limits": "There is no silicon channel, gate metal or fixed charge, and the layer was put at the interface by hand. The potentials have no explicit long-range electrostatics. PET-MAD's energies favour large dipoles more than r²SCAN's do, so it probably exaggerates differences between layers. The slab's free faces can set its gap. The melt's height is fixed by an assumed volume for each oxide, which the added thickness mostly repeats.", "note": "This is one small glass. Its step scatters from glass to glass by 0.6 to 1.2 V, depending on the layer, so only the mean of many is a prediction. A state's shares are as the DFT code divides it among the atoms, and another division would give other shares.", "zero_of_the_shifts": "The blank only adds HfO₂ to HfO₂, which should shift nothing, yet its vacuum step lies 0.26 ± 0.05 V from that of the stack with no layer, for an unknown cause. So the zero of these shifts is unsure by about that much, and those from the blank were mostly more negative than the measured ones. This layer's mean shift is negative from the blank and positive from the stack with no layer, so the calculation doesn't show which way it moves a threshold.", "threshold_shift_of_all_cells_V": {"mean": -0.153, "standard_error": 0.071, "cells": 123, "mean_from_the_stack_with_no_layer": 0.115}, "r2SCAN": {"vacuum_step_hafnia_less_silica_eV": -0.66, "slab_gap_eV": 2.743, "highest_filled_state_shares": {"O": 0.95, "Si": 0.01, "Hf": 0.03, "Zr": 0.0, "Mo": 0.01}, "lowest_empty_state_shares": {"O": 0.37, "Si": 0.0, "Hf": 0.04, "Zr": 0.01, "Mo": 0.58}, "threshold_shift_V": 0.206, "largest_force_left_eV_per_angstrom": 0.105, "dopants": {"Mo": {"effective_coordination_number": 4.32, "oxygen_bond_angstrom": 1.809, "share_of_its_oxygens_on_Si": 0.06, "share_of_its_oxygens_on_Hf": 0.72}, "Zr": {"effective_coordination_number": 4.91, "oxygen_bond_angstrom": 2.065, "share_of_its_oxygens_on_Si": 0.41, "share_of_its_oxygens_on_Hf": 0.41}}, "Si_O_Si_bridges": 42, "oxygens_on_one_Si": 12, "O_O_bonds": 0}, "structure_from_the_learned_potentials": {"cell_angstrom": [10.5, 10.5, 30.0], "elements": "O O Si Si Si O O O Si O O Si O O Si O Si O Si Si O O O O O Si O Si O O O O Si O Si Si O O Si O O O O Si O O O O O O Si O O Si O O O O O O Si O Si O Si Si O O O Si Si O O O O O O O Hf O O Hf O Hf O Hf Hf O Hf O Hf Hf O O Hf O O O Hf O O O O O O Hf O O Hf O O Hf O O Hf O Hf O Hf O Hf Hf Hf O Hf O Hf O O O Hf O O O O O O O O O Hf O O Hf Zr O Mo O Mo O O O O O Zr O O O O O O O Mo O O Mo O Zr Zr O O O", "tags": "1110001110011001101110100001111000000010001001111010111100111110101110002211112111212211122112112221222112211121111121111221221112121211221111121111111111111111111111111111", "positions_angstrom": [[6.789, 9.83, 10.535], [9.18, 0.069, 11.083], [0.44, 8.032, 9.795], [5.177, 0.056, 6.818], [10.236, 8.836, 7.204], [8.065, 0.122, 8.518], [0.954, 4.497, 12.093], [2.508, 0.596, 10.439], [6.171, 2.447, 10.939], [1.141, 4.42, 7.598], [4.697, 5.555, 5.638], [10.177, 5.292, 12.717], [6.602, 2.791, 12.475], [2.021, 5.082, 5.233], [1.091, 3.98, 6.032], [1.601, 8.626, 10.826], [4.177, 6.925, 14.514], [6.965, 6.523, 6.781], [7.97, 0.356, 10.085], [4.542, 4.063, 9.137], [1.068, 6.636, 9.144], [5.476, 10.496, 8.381], [8.042, 6.632, 9.23], [4.266, 1.364, 6.419], [8.49, 2.088, 6.789], [3.159, 6.142, 5.764], [2.283, 10.496, 5.448], [5.343, 10.286, 9.996], [0.026, 6.808, 13.191], [1.454, 2.801, 10.165], [5.528, 3.823, 10.396], [9.384, 10.019, 6.408], [2.674, 8.983, 5.962], [4.204, 9.258, 6.539], [2.622, 1.268, 6.432], [8.585, 3.684, 6.445], [8.774, 4.814, 7.625], [2.877, 6.382, 7.351], [2.474, 1.8, 9.382], [6.706, 0.15, 6.212], [2.934, 7.616, 5.08], [1.292, 8.655, 6.793], [0.364, 10.408, 13.031], [8.154, 0.487, 6.939], [1.854, 2.555, 5.853], [9.726, 7.721, 10.796], [3.238, 4.998, 9.43], [2.812, 9.768, 12.762], [3.8, 2.631, 8.895], [9.471, 7.399, 7.012], [1.036, 2.914, 11.768], [7.084, 4.106, 5.854], [7.26, 7.148, 11.733], [9.606, 0.768, 12.492], [5.107, 1.221, 10.789], [2.727, 7.003, 13.8], [10.009, 3.853, 5.598], [5.543, 4.683, 8.001], [6.903, 6.624, 19.715], [9.065, 5.326, 11.5], [8.484, 6.674, 10.797], [5.022, 2.195, 16.279], [2.816, 9.705, 11.148], [2.164, 1.002, 7.991], [6.875, 7.227, 13.308], [2.068, 5.464, 8.414], [7.517, 1.931, 10.222], [4.213, 9.229, 10.462], [4.442, 3.152, 14.084], [8.352, 6.4, 7.644], [6.032, 5.204, 6.528], [10.206, 9.215, 8.785], [9.329, 3.3, 23.276], [1.824, 10.161, 22.657], [0.436, 0.232, 18.794], [7.526, 8.554, 13.968], [4.328, 6.803, 18.986], [2.572, 5.547, 17.13], [3.266, 8.561, 23.106], [9.811, 3.298, 19.222], [7.32, 3.817, 20.567], [3.224, 5.109, 19.239], [9.908, 8.645, 24.92], [5.721, 3.606, 22.004], [1.854, 1.566, 24.582], [3.035, 1.524, 22.919], [6.939, 10.475, 19.049], [4.961, 5.687, 22.063], [3.842, 3.993, 16.094], [4.083, 3.343, 23.072], [8.641, 1.382, 23.071], [3.207, 7.698, 17.501], [3.296, 7.993, 21.208], [6.765, 4.717, 23.816], [5.915, 0.051, 22.046], [10.067, 2.265, 12.06], [9.72, 6.995, 23.035], [7.167, 7.708, 24.847], [5.891, 6.581, 23.895], [2.9, 1.483, 17.762], [9.834, 10.136, 22.78], [1.459, 3.517, 22.782], [1.935, 8.612, 24.736], [6.765, 2.098, 22.811], [1.277, 9.334, 15.081], [0.581, 6.887, 24.496], [1.678, 6.776, 22.797], [10.051, 1.724, 21.406], [0.633, 6.707, 20.919], [2.212, 5.046, 21.104], [1.847, 4.992, 24.805], [3.751, 2.161, 19.545], [7.695, 1.842, 18.303], [2.155, 1.595, 20.944], [0.305, 9.815, 16.945], [1.181, 7.982, 17.21], [8.674, 5.204, 23.037], [4.105, 7.898, 15.812], [0.694, 3.379, 20.878], [1.655, 6.509, 19.209], [5.217, 7.408, 20.8], [2.978, 5.137, 23.096], [0.466, 3.349, 24.476], [1.824, 3.434, 19.125], [8.337, 8.504, 23.442], [9.85, 1.384, 24.764], [0.552, 0.021, 20.858], [10.002, 5.006, 21.398], [7.568, 0.553, 20.806], [7.334, 10.298, 23.44], [0.43, 6.075, 17.56], [9.87, 5.175, 24.817], [4.718, 1.561, 21.344], [5.351, 8.352, 22.658], [7.409, 6.891, 22.407], [0.203, 8.596, 20.756], [3.896, 6.728, 24.157], [4.262, 10.485, 23.344], [0.58, 1.099, 15.985], [8.136, 8.838, 18.691], [7.588, 10.117, 15.025], [4.468, 3.861, 20.383], [5.204, 1.03, 18.765], [0.642, 10.234, 24.37], [1.312, 8.297, 13.403], [4.593, 5.497, 15.123], [8.069, 3.414, 18.994], [5.273, 7.37, 13.41], [7.907, 7.087, 18.325], [3.655, 9.578, 17.856], [9.64, 6.386, 19.106], [7.412, 5.985, 14.19], [2.198, 3.001, 15.614], [5.777, 9.324, 20.301], [1.85, 0.818, 14.254], [9.227, 6.631, 16.588], [6.76, 7.083, 17.061], [8.517, 0.778, 13.686], [7.746, 4.628, 17.753], [10.442, 4.242, 16.8], [8.98, 9.807, 16.366], [4.195, 3.769, 18.045], [6.035, 2.487, 14.186], [7.225, 3.295, 15.238], [5.958, 0.729, 14.257], [4.447, 0.511, 16.876], [2.029, 2.151, 12.797], [8.497, 5.032, 15.501], [1.11, 2.611, 17.209], [9.691, 4.514, 14.055], [6.166, 10.259, 16.771], [3.525, 0.274, 15.376]]}, "structure_after_r2SCAN": {"cell_angstrom": [10.5, 10.5, 30.0], "elements": "O O Si Si Si O O O Si O O Si O O Si O Si O Si Si O O O O O Si O Si O O O O Si O Si Si O O Si O O O O Si O O O O O O Si O O Si O O O O O O Si O Si O Si Si O O O Si Si O O O O O O O Hf O O Hf O Hf O Hf Hf O Hf O Hf Hf O O Hf O O O Hf O O O O O O Hf O O Hf O O Hf O O Hf O Hf O Hf O Hf Hf Hf O Hf O Hf O O O Hf O O O O O O O O O Hf O O Hf Zr O Mo O Mo O O O O O Zr O O O O O O O Mo O O Mo O Zr Zr O O O", "tags": "1110001110011001101110100001111000000010001001111010111100111110101110002211112111212211122112112221222112211121111121111221221112121211221111121111111111111111111111111111", "positions_angstrom": [[6.808, 9.865, 10.547], [9.197, 0.122, 11.046], [0.455, 8.038, 9.776], [5.177, 0.056, 6.818], [10.236, 8.836, 7.204], [8.065, 0.122, 8.518], [1.02, 4.507, 12.022], [2.546, 0.605, 10.403], [6.175, 2.464, 10.913], [1.141, 4.42, 7.598], [4.697, 5.555, 5.638], [10.218, 5.252, 12.654], [6.66, 2.739, 12.434], [2.021, 5.082, 5.233], [1.091, 3.98, 6.032], [1.628, 8.642, 10.782], [4.168, 6.824, 14.323], [6.965, 6.523, 6.781], [7.972, 0.398, 10.072], [4.539, 4.08, 9.137], [1.064, 6.636, 9.132], [5.476, 10.496, 8.381], [8.078, 6.662, 9.214], [4.266, 1.364, 6.419], [8.49, 2.088, 6.789], [3.159, 6.142, 5.764], [2.283, 10.496, 5.448], [5.361, 10.298, 9.992], [0.026, 6.751, 13.188], [1.444, 2.799, 10.105], [5.511, 3.843, 10.406], [9.384, 10.019, 6.408], [2.674, 8.983, 5.962], [4.204, 9.258, 6.539], [2.622, 1.268, 6.432], [8.585, 3.684, 6.445], [8.774, 4.814, 7.625], [2.877, 6.382, 7.351], [2.49, 1.812, 9.359], [6.706, 0.15, 6.212], [2.934, 7.616, 5.08], [1.292, 8.655, 6.793], [0.401, 10.418, 12.959], [8.154, 0.487, 6.939], [1.854, 2.555, 5.853], [9.768, 7.734, 10.81], [3.234, 5.012, 9.436], [2.842, 9.781, 12.709], [3.805, 2.651, 8.862], [9.471, 7.399, 7.012], [1.068, 2.921, 11.714], [7.084, 4.106, 5.854], [7.297, 7.115, 11.677], [9.64, 0.793, 12.461], [5.111, 1.236, 10.769], [2.766, 7.003, 13.529], [10.009, 3.853, 5.598], [5.543, 4.683, 8.001], [6.965, 6.376, 19.559], [9.131, 5.31, 11.418], [8.537, 6.671, 10.769], [5.091, 2.024, 16.102], [2.85, 9.715, 11.106], [2.164, 1.002, 7.991], [6.932, 7.149, 13.255], [2.068, 5.464, 8.414], [7.502, 1.969, 10.144], [4.242, 9.223, 10.436], [4.434, 2.923, 13.925], [8.352, 6.4, 7.644], [6.032, 5.204, 6.528], [10.206, 9.215, 8.785], [9.352, 3.099, 23.07], [1.847, 9.96, 22.451], [0.503, 0.107, 18.623], [7.666, 8.439, 13.905], [4.388, 6.59, 18.814], [2.595, 5.363, 16.931], [3.289, 8.36, 22.9], [9.868, 3.041, 18.992], [7.364, 3.546, 20.367], [3.272, 4.909, 19.04], [9.931, 8.444, 24.714], [5.747, 3.401, 21.81], [1.877, 1.365, 24.376], [3.058, 1.323, 22.713], [6.974, 10.266, 18.849], [4.994, 5.484, 21.868], [3.856, 3.825, 15.878], [4.106, 3.142, 22.866], [8.664, 1.181, 22.865], [3.21, 7.525, 17.392], [3.335, 7.79, 21.007], [6.788, 4.516, 23.61], [5.939, -0.142, 21.847], [10.096, 2.291, 12.031], [9.743, 6.794, 22.829], [7.19, 7.506, 24.641], [5.914, 6.38, 23.689], [2.947, 1.285, 17.565], [9.858, 9.935, 22.574], [1.482, 3.316, 22.576], [1.958, 8.411, 24.53], [6.777, 1.882, 22.618], [1.331, 9.251, 14.962], [0.604, 6.686, 24.29], [1.701, 6.575, 22.591], [10.079, 1.536, 21.214], [0.672, 6.512, 20.698], [2.233, 4.856, 20.891], [1.87, 4.791, 24.599], [3.791, 1.965, 19.349], [7.744, 1.62, 18.046], [2.182, 1.404, 20.748], [0.354, 9.676, 16.796], [1.195, 7.83, 17.042], [8.697, 5.003, 22.831], [4.065, 7.691, 15.687], [0.719, 3.184, 20.681], [1.729, 6.351, 18.993], [5.276, 7.207, 20.609], [3.001, 4.936, 22.89], [0.489, 3.148, 24.27], [1.866, 3.244, 18.94], [8.36, 8.303, 23.236], [9.873, 1.183, 24.558], [0.586, -0.159, 20.684], [10.028, 4.799, 21.192], [7.602, 0.384, 20.59], [7.357, 10.096, 23.234], [0.471, 5.921, 17.364], [9.894, 4.974, 24.611], [4.73, 1.36, 21.151], [5.374, 8.151, 22.452], [7.423, 6.706, 22.197], [0.272, 8.406, 20.551], [3.919, 6.527, 23.951], [4.285, 10.284, 23.138], [0.574, 0.972, 15.853], [8.163, 8.605, 18.541], [7.643, 10.011, 14.942], [4.499, 3.664, 20.186], [5.265, 0.866, 18.595], [0.665, 10.033, 24.164], [1.305, 8.275, 13.271], [4.505, 5.33, 14.817], [8.116, 3.162, 18.794], [5.342, 7.357, 13.349], [7.942, 6.863, 18.161], [3.736, 9.39, 17.713], [9.715, 6.198, 18.932], [7.426, 5.857, 14.081], [2.22, 2.8, 15.466], [5.826, 9.122, 20.105], [1.921, 0.799, 14.163], [9.232, 6.454, 16.452], [6.765, 6.85, 16.923], [8.564, 0.765, 13.665], [7.81, 4.431, 17.608], [10.47, 4.077, 16.622], [9.018, 9.668, 16.285], [4.214, 3.577, 17.834], [6.046, 2.307, 14.113], [7.236, 3.15, 15.156], [6.007, 0.547, 14.086], [4.475, 0.337, 16.725], [2.071, 2.137, 12.697], [8.503, 4.847, 15.364], [1.099, 2.463, 17.082], [9.731, 4.391, 13.932], [6.22, 10.082, 16.607], [3.585, 0.105, 15.219]]}, "run_times": ["melt and quench of 2 cells with the learned potential PET-MAD, 64 runs (172 atoms): 2,144 to 6,633 s each on 4 vCPUs (AMD EPYC, Intel Xeon).", "r²SCAN relaxation, 127 runs (172 atoms): 118 to 975 s each on 16 vCPUs (AMD EPYC, Intel Xeon).", "HSE06 single point, 4 runs (172 atoms): 532 to 841 s each on 16 vCPUs (AMD EPYC)."]}